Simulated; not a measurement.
{"formula": "Zr3Te", "space_group": "I-4", "property": "dilute substitutional solute", "of": {"solute": "Sb"}, "method": {"name": "r²SCAN supercell, relaxed in a fixed cell and corrected for its strain", "program": "dft", "known_error": "In pure non-magnetic metals, plain r²SCAN missed 22 measured heats of solution by 0.13 eV on average and up to 0.5, 32 changes of volume by 0.6 Å³ and up to 3.8, with transition metals' the worst, and 18 bindings with a vacancy by 0.07 eV and up to 0.2, and all three heats at saturation were 0.3 to 0.7 eV too high; no compound was checked."}, "notes": ["One atom of Sb took the place of one of Te or Zr in a supercell of 48 atoms that repeats every 11.4 Å, and the atoms were relaxed in the fixed cell. Each of four unlike sites was calculated.", "An element's sites are numbered in the order in which the structure lists them.", "The values leave out spin–orbit coupling."], "structure": {"cell": {"a": 11.391, "c": 5.665}, "sites": [["Zr", "8g", 0.0196, 0.1414, 0.2278], ["Zr", "8g", 0.0823, 0.6031, 0.0386], ["Zr", "8g", 0.1856, 0.7172, 0.487], ["Te", "8g", 0.0329, 0.2113, 0.7265]], "relaxed_in": "r²SCAN", "starting_structure": "a calculated one from the Materials Project"}, "values": {"replaces": "Te", "heat_of_solution_from_its_element_eV": -2.33, "chemical_potential_of_the_replaced_atom_for_that_heat_from_its_element_eV": -2.31, "heat_of_solution_at_saturation_eV": -0.03, "change_of_volume_Å3_per_solute_atom": 0.8}, "ground_state": {"method": "r²SCAN", "program": "dft", "energy_above_hull_meV_per_atom": 0, "magnetic_order": "none"}, "notes_on_the_results": {"notes": ["Its heat of solution on Te is −2.33 eV, counted from rhombohedral Sb (space group R-3m), so dissolving it gives off heat. That is for the growth of the host that favours the solute most, with a chemical potential, counted from the element at 0 K, of −2.31 eV for Te, in equilibrium with elemental Zr. The heat would be −0.10 eV on Zr2, 0.17 eV on Zr3 and 1.11 eV on Zr1, in the growth that favours each. So those differences needn't be site preferences. The Sb prefers the site of Te to that of Zr2 by 2.31 eV where the host is grown poorest in Te, and the site of Te to that of Zr2 by 1.99 eV where it is poorest in Zr. At saturation the heat on Te is −0.03 eV, with chemical potentials, counted from the elements at 0 K, of −2.09 eV for Sb and −2.09 eV for Te, in equilibrium with solid Zr₃Sb from the Materials Project. With little or no cost even then, it may dissolve far beyond the dilute limit, or form a compound that isn't listed.", "With the Sb on Te, relaxing moves the nearest atoms: 9 Zr by under 0.01 Å on average. The Sb stays on the site, and as nearest neighbours has 9 Zr at 2.90 to 3.11 Å. By the cell's stress and the host's bulk modulus, each atom of Sb would swell the crystal by 0.8 Å³, or 4% of a mean atom's volume. This state has no moments, and no run started with one on the solute.", "On Zr2 the Sb would change the volume by +3.5 Å³, ends 0.52 Å off the site, and has 8 Zr at 2.91 to 3.48 Å and 2 Te at 3.34 to 3.46 Å. On Zr3 it would change the volume by +1.8 Å³, and has 9 Zr at 2.94 to 3.50 Å and 3 Te at 3.19 to 3.44 Å. On Zr1 it would change the volume by +11.1 Å³, ends 0.82 Å off the site, and has 5 Zr at 2.79 to 3.08 Å and 2 Te at 2.95 to 3.08 Å.", "No site between the atoms was calculated. Each cell was relaxed again after the Sb had been pushed 0.3 Å off its place, so that no symmetry could hold it. That gained no more than 0.02 eV. A lower form may still have been missed. Zero-point motion and the entropy of vibrations are left out."]}, "run_times": {"this_property": ["Choice of a supercell: 3 s on 16 vCPUs (AMD EPYC).", "r²SCAN single point (16 atoms, 375 k-points): 31 s on 16 vCPUs (AMD EPYC).", "r²SCAN single point, 10 runs: from 14 s (16 atoms, 375 k-points) to 3.8 min (48 atoms, 5×5×5 k-mesh) on 16 vCPUs (AMD EPYC), summing to 21 min.", "r²SCAN relaxation in a fixed cell, 12 runs (48 atoms, 16 k-points): from 47 s (5 steps) to 1.8 min (10 steps) on 16 vCPUs (AMD EPYC), summing to 12 min.", "Together these used 9.2 vCPU-hours.", "Its runs, timed or not, include those on the perfect crystal, but not any shared ones behind its elements' energies and its competing phases."]}}